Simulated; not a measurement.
{"formula": "La3ZnSn", "space_group": "C2/m", "property": "Bader charges", "method": {"name": "r²SCAN, with Bader's analysis of the density", "program": "our DFT code", "known_error": "In our tests on over 100 crystals, our DFT code's and VASP's mean charges of an element differed by 0.01 e in the median, and by about 0.3 e at most, in perchlorates, where our DFT code's match a calculation with all the electrons."}, "notes": ["Sites are numbered by element in the order of the structure's list, and are given only where an element's atoms differ by 0.05 e or more.", "A Bader charge is not an oxidation state: in a salt it's usually smaller, and in an alloy it also counts how the atoms share the space.", "Our own script averages the atoms' charges, and gives any maximum of the density on a bond between two like atoms of a non-metal or metalloid to those atoms.", "Electrons between the atoms, as in an electride, count as an atom's unless the density has a maximum there.", "The values leave out spin–orbit coupling."], "values": {"mean_charges_e": {"La": 0.92, "Zn": -1.11, "Sn": -1.67}, "charges_of_unlike_sites_e": {"La1": 0.72, "La2": 1.11, "La3": 0.95}, "mean_basin_volumes_Å3": {"La": 29.0, "Zn": 28.1, "Sn": 39.8}}, "structure": {"cell": {"a": 18.809, "b": 4.767, "c": 6.935, "beta": 94.31}, "sites": [["La", "4i", 0.0028, 0, 0.2719], ["La", "4i", 0.2093, 0, 0.6151], ["La", "4i", 0.3783, 0, 0.9698], ["Zn", "4i", 0.2234, 0, 0.0882], ["Sn", "4i", 0.4027, 0, 0.4805]], "relaxed_in": "r²SCAN", "starting_structure": "a calculated one from the Alexandria database"}, "ground_state": {"method": "r²SCAN", "program": "our DFT code", "energy_above_hull_meV_per_atom": 89, "magnetic_order": "none"}, "run_times": {"this_property": ["Our DFT code, r²SCAN single point with Bader charges (10 atoms, 288 k-points): 13 s on 16 vCPUs (AMD EPYC)."]}}